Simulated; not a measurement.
{"property": "adsorption energy", "adsorbate": "MeSH", "adsorbate_name": "methanethiol", "adsorbate_formula": "CH4S", "surface": "bare Cu₂O(111)", "series": ["Adsorption of H2S and the thiols, RSH, on bare Cu₂O(111), changing the group R", "Adsorption of MeSH on bare oxides, changing the oxide"], "definition": "The energy of the slab with one adsorbate, less those of the relaxed clean slab and the free adsorbate, so that a negative one means binding. It has no zero-point, thermal or spin–orbit term.", "method": "Plane-wave PAW DFT, with a dipole correction and Gaussian smearing of 0.01 eV, extrapolated to none. r²SCAN+rVV10 relaxed the slabs at a cutoff of 570 eV with the Γ point. rev-vdW-DF2, RPBE-D3, HSE06-D3 and ωB97M-V are self-consistent single points on those structures, at 510 eV (570 for ωB97M-V). D3 is the dftd3 library's, with zero damping for RPBE and Becke–Johnson damping for HSE06. The free adsorbate is in a box, at Γ. The DFT code's cutoffs are the middle of a smooth edge, and its single points have its search for lower electronic states. The slab's runs have no spin, and that with the adsorbate was tested for a magnetic state.", "slab": "The slab was cut from the bulk crystal, with 4 trilayers, of which the lowest 2 are held. Its back is bare and relaxed. Its cell has 32 O and 64 Cu, and one adsorbate on one side, which is 0.81 per nm².", "search": "The learned potential PET-MAD with D3 proposed poses from 80 starts and 48 further moves. DFT took a few steps in 10 trials, and went on to relax 4. The search was for the whole molecule, and didn't look for its reactions, whose products may lie much lower. Starts were put in contact, so a barrier may lie between the gas and a structure here.", "known_errors": "Against 25 measured energies of small molecules on bare MgO, TiO₂ and ZnO, r²SCAN+rVV10 passed our check. It missed them by 0.12 eV on average (20% of their mean), always binding too strongly, and changes between like cases by 0.08 eV (23%). The other methods' errors in the energies were 9% in rev-vdW-DF2, 17% in RPBE-D3, 24% in HSE06-D3 and 19% in ωB97M-V. None of those adsorbates had S, so this case counts as unchecked. In 76 adsorptions of molecules on silicon and, less often, its oxide and nitride, mostly weak ones, the mean differences from our values corrected to CCSD(T) were 8% (0.05 eV) for r²SCAN+rVV10, 10% for rev-vdW-DF2, 12% for ωB97M-V, 15% for RPBE-D3 and 17% for HSE06-D3. In 70 random cases, two searches that were at least as thorough as this one differed by over 0.05 eV in five (by up to 1.2 eV, or about 50%), and in a sixth only one of them found a minimum with the molecule whole. So a lower structure is missed in a few per cent or more. In 25 cases, 1.3 to 2 times the area moved the energy by 0.02 eV on average (1%), and 0.19 at most. In 27 cases on nine crystalline faces, a slab half as thick again moved it by 0.01 eV on average (1%) and 0.08 at most, but on rutile TiO₂(110) the thickness moved it by up to 0.3 eV (12%).", "notes": ["This is the stoichiometric face, whose singly bonded Cu have sunk sideways, 1.6 Å from their sites, and move easily. A face without them may be more stable, and wasn't tried.", "Relaxed again without the adsorbate, the slab ended 0.12 eV below its first form in r²SCAN+rVV10, and the energies count from that lower one. The search was then made again on the lowered slab, and its counts are of that second one."], "adsorption_energy_eV": {"r²SCAN+rVV10": -1.56, "rev-vdW-DF2": -1.41, "RPBE-D3": -1.59, "HSE06-D3": -1.69, "ωB97M-V": -1.63}, "agreement": "The 5 functionals agree on the sign. They span 0.28 eV, or 18% of r²SCAN+rVV10's value.", "log10_of_the_desorption_rate_per_s": {"about": "Only an estimate, which takes the binding energy for the barrier. Its prefactor of 1e15 per second is assumed, and could be off by two or three powers of ten. Each 0.1 eV of error in the energy is about another, and r²SCAN+rVV10 mostly binds too strongly, so the true rate is probably higher, and may lie outside the range. A reaction may come first.", "150 °C": {"r²SCAN+rVV10": -4, "range_over_the_functionals": [-5, -2]}, "300 °C": {"r²SCAN+rVV10": 1, "range_over_the_functionals": [0, 3]}}, "in_r²SCAN+rVV10": {"geometry": {"about": "A bond here is a distance within 0.4 Å of the sum of two covalent radii, or 0.3 Å with H.", "binding": "Its S is bonded to 1 Cu of the surface.", "bonds_to_the_surface": {"adsorbate S (which had bonds to 1 C and 1 H) to surface Cu (which had bonds to 1 O)": {"ang": [2.16], "bond_index_ICOBI": [0.45]}}, "height_of_its_lowest_S_over_the_outermost_O_ang": 1.59, "its_most_changed_bonds_free_and_adsorbed_ang": {"S–H": [[1.342, 1.355]], "S–C": [[1.813, 1.821]], "C–H": [[1.087, 1.088], [1.088, 1.089], [1.088, 1.088]]}, "angles_free_and_adsorbed_deg": {"at its bonded S": [[97.0], [97.6]]}, "largest_move_in_the_slab_but_for_H_ang": {"Cu": 0.84}, "shortest_distance_to_its_periodic_images_ang": 8.76}, "parts_of_the_energy_eV": {"straining_the_slab": 0.37, "straining_the_adsorbate": 0.02, "joining_the_two_in_those_shapes": -1.95}, "rVV10's_term_within_the_whole_eV": -0.25, "bader_charges_e": {"net_on_the_adsorbate's_atoms": 0.16, "at_its_closest_bonds_before_and_after": {"adsorbate S (which had bonds to 1 C and 1 H)": [0.02, 0.0], "surface Cu (which had bonds to 1 O)": [0.33, 0.46]}}, "dipole_of_the_free_adsorbate_debye": 1.59, "shift_of_the_vacuum_level_on_adsorption_eV": -0.67, "vibrations": {"about": "Harmonic and unscaled. The slab is fixed but for atoms bonded to the adsorbate (unless 6.5 or more times as heavy as their partner), so some modes are partly the slab's. The zero-point change is with all of it fixed. The adsorbed list has only modes with over 12% of their kinetic energy on the adsorbate. Modes against the surface are rough, and those under 100 cm⁻¹ aren't listed.", "free_per_cm": [3139, 3135, 3045, 2685, 1483, 1469, 1348, 1098, 976, 801, 710, 241], "adsorbed_per_cm": [3155, 3137, 3036, 2548, 1460, 1449, 1340, 1083, 979, 818, 686, 573, 351, 204, 182, 158], "change_of_zero_point_energy_on_adsorption_eV": 0.06}, "structure": {"about": "In Å, from the slab's nearest atom, with z along the outward normal.", "cell_ang": [[11.965, 0.0, 0.0], [-5.982, 10.362, 0.0], [0.0, 0.0, 30.0]], "adsorbate": ["C 0.67 -1.36 2.85", "S -0.35 -0.05 2.13", "H 1.71 -1.08 2.68", "H 0.45 -1.43 3.91", "H 0.47 -2.31 2.35", "H -1.52 -0.73 2.10"], "nearest_atoms_of_the_slab": ["Cu 0.00 0.00 0.00", "O -2.76 -1.76 0.42", "O 2.90 -1.04 0.55", "Cu -2.76 -0.07 -0.26", "Cu 1.70 -2.17 -0.22", "Cu -1.27 -2.55 -0.24", "O 0.35 -3.41 -0.49", "Cu 2.88 0.65 -0.05", "Cu 0.35 -5.21 -0.12", "O -2.83 1.75 -0.50", "Cu -1.49 2.95 -0.09"]}}, "orbital_levels_from_the_vacuum_eV": {"about": "A thin slab's edges differ from a thick crystal's, and may be those of either face. An empty level within 1.2 eV of the vacuum is left out.", "r²SCAN+rVV10": {"free_adsorbate": {"highest_filled": -5.79}, "clean_slab_on_the_mesh": {"highest_filled": -5.03, "lowest_empty": -4.17}, "with_the_adsorbate_on_the_mesh": {"highest_filled": -4.36, "lowest_empty": -3.45, "shares_of_those_on_the_adsorbate": [0.0, 0.0]}}, "HSE06": {"free_adsorbate": {"highest_filled": -6.43}, "clean_slab_on_the_mesh": {"highest_filled": -5.62, "lowest_empty": -3.61}, "with_the_adsorbate_on_the_mesh": {"highest_filled": -4.98, "lowest_empty": -2.92, "shares_of_those_on_the_adsorbate": [0.0, 0.01]}}}, "runs_below": "They are those on the slab with its adsorbate, and any that ran out of memory. The references' had like inputs, and are left out with their warnings. The first steps were stopped after six on purpose, which the DFT code can call a failure.", "run_times": ["search for poses with the learned potential PET-MAD-S 1.6.0 and D3, 2 runs (102 atoms): 1,215 to 1,291 s each on 16 vCPUs (AMD EPYC).", "r²SCAN+rVV10 first steps from several poses in the DFT code, 6 runs (102 atoms): 233 to 464 s each on 8 vCPUs (AMD EPYC).", "r²SCAN+rVV10 relaxation, 6 runs (102 atoms): 46 to 972 s each on 8 vCPUs (AMD EPYC, Intel Xeon).", "r²SCAN+rVV10 forces at displaced structures, for vibrations, in the DFT code, 2 runs (102 atoms): 1,782 to 3,863 s each on 8 vCPUs (AMD EPYC, Intel Xeon).", "run in the DFT code that needed more memory, 5 runs: 319 to 1,141 s each on 8 vCPUs (Intel Xeon).", "r²SCAN+rVV10 single point, 4 runs (102 atoms): 200 to 329 s each on 16 vCPUs (AMD EPYC, Intel Xeon).", "rev-vdW-DF2 and RPBE single points (102 atoms): 61 s on 8 vCPUs (AMD EPYC).", "HSE06 single point (102 atoms): 834 s on 8 vCPUs (AMD EPYC).", "ωB97M-V single point (102 atoms): 3,195 s on 16 vCPUs (Intel Xeon)."]}